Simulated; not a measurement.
{"formula": "Fe2Pt", "space_group": "Immm", "property": "magnetocrystalline anisotropy and orbital moments", "method": {"name": "r²SCAN with spin–orbit coupling, in the projected form, by second variation, summed by tetrahedra", "program": "dft", "known_error": "On 20 ferromagnetic metals in our tests, given their measured structures and orders, it had the measured easy direction for 16 and the anisotropy constant within a factor of two for 10, but another order can reverse its sign. r²SCAN has no unique form for spins that can tilt. On 60 random magnets with small cells, in the DFT code but with smearing, older PAW data and coarser k-meshes, the spin–orbit part in its multicollinear form, which we trust less, differed from the projected form's by a median of 21%, and had the other sign for 6. In the projected form, second variation came within 10% of self-consistent runs for 56 of the 58 of those that had both."}, "notes": ["These values belong to the calculated collinear order, which may well not be the real one, and another order would have others.", "The anisotropy field is 2K/M, the magnetic hardness is √(K/μ₀M²), and the bound on the energy product is for a coercivity as large as that field.", "With so heavy an element, second variation can be a third off a self-consistent result.", "The anisotropy is for 0 K, and includes the dipolar energy. We haven't tested the orbital moments against measurements.", "The remaining notes are on the crystal's structure and ground state.", "r²SCAN puts the magnetic metals Cr, Fe and Co too low in energy beside many of their compounds, so one that has been made can seem unstable, most of all where that element is among its competing phases.", "r²SCAN can give a metal moments that are too large, or that the real one lacks, and can choose the wrong order."], "values": {"anisotropy_constant_MJ_per_m3": 1.8, "anisotropy_energy_meV_per_magnetic_atom": 0.22, "easy_axis": "a", "hard_axis": "b", "direction_is_clear_of_the_k_point_error": true, "anisotropy_field_T": 2.4, "magnetic_hardness_parameter": 0.8, "bound_on_the_energy_product_kJ_per_m3": 700, "spin_magnetisation_T": 1.88, "orbital_moments_μB": {"spins along a": {"Fe": 0.056, "Pt": 0.108}, "spins along c": {"Fe": 0.054, "Pt": 0.091}}}, "structure": {"cell": {"a": 2.753, "b": 3.356, "c": 8.675}, "sites": [["Fe", "4i", 0, 0, 0.3275], ["Pt", "2a", 0, 0, 0]], "relaxed_in": "r²SCAN", "starting_structure": "a calculated one from the Alexandria database"}, "ground_state": {"method": "r²SCAN", "program": "dft", "energy_above_hull_meV_per_atom": 32, "magnetic_order": "ferromagnetic"}, "notes_on_the_results": {"notes": ["Spin–orbit coupling is added to the collinear state by second variation. In r²SCAN the spin moments within atomic spheres are Fe 3.13, Pt 0.44 μB. The magnetic atoms are taken to be those of Fe.", "The easiest direction is a. Spins along c cost 0.225 meV per magnetic atom more, and along b, the hardest, 0.347. The barrier between the first two is K = 1.80 MJ/m³, to within about 0.21 from the k-points and how they are summed.", "In meV per magnetic atom, the energy along c less that along a is made of +0.213 from spin–orbit coupling in second variation with smearing, −0.018 from removing the smearing and +0.030 from the dipolar fields between the atoms (without a sample's shape). Half the change in each element's spin–orbit energy is Fe +0.280, Pt −0.076. That splits what two elements cause together equally between them, and would add up to the first part if second order were exact.", "Orbital moments are means over a site's atoms, projected on orthogonalised (Löwdin) atomic orbitals, in second variation, and positive where parallel to the atom's spin.", "The dipolar part is summed over the spin density of the run without spin–orbit coupling. It leaves out each atom's field on itself, taking an atom to be all the points that lie nearest to it. With touching spheres as the atoms, it would be +0.028 meV per magnetic atom, in place of +0.030.", "In its projected form, r²SCAN sees the spin density only along the direction that is being tested, so a tilt of the spins away from that direction has no exchange field.", "The finest k-mesh has 30,375 points. The directions' energies are summed on it by tetrahedra, which have no smearing but converge more slowly with the k-mesh. The density, the spin and orbital moments and the elements' shares have a Gaussian smearing of 0.1 eV. The PAW data and the cutoff, of 627 eV, are the defaults of the DFT code."]}, "run_times": {"this_property": ["r²SCAN single point (3 atoms, 1,125 k-points, spin-polarised): 10 s on 4 vCPUs (Intel Xeon).", "NumPy and SciPy, dipolar sum over the spin density: 1 s on 4 vCPUs (Intel Xeon).", "r²SCAN single point with force-theorem magnetic anisotropy, continued from the converged state, 2 runs (3 atoms, 1,125 k-points, spin-polarised): 75 s (9,000-point k-mesh for the non-self-consistent bands) and 2.8 min (30,375-point k-mesh for the non-self-consistent bands) on 4 vCPUs (Intel Xeon).", "Together these used 17 vCPU-minutes."]}}